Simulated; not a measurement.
{"formula": "La3Mn2Sb3O14", "space_group": "R-3m", "property": "pair of antisites", "of": {"defect": "La and Mn on each other's sites", "charge": 0}, "method": {"name": "r²SCAN+U (U = 1.7 eV on Mn) supercell, relaxed in a fixed cell", "program": "dft", "known_error": "It wasn't checked against measurement; in our tests larger cells changed it by up to 0.52 eV, and may change it by more where the two atoms aren't neighbours or leave their sites."}, "notes": ["Two nearby atoms of unlike elements, from among La, Mn and Sb, were exchanged in a ferrimagnetic supercell of 88 atoms that repeats every 10.6 Å, and all atoms were relaxed in the fixed cell.", "Only the neutral defect was calculated, though in a crystal with a gap a charged one may cost less.", "An element's sites are numbered in the order in which the structure lists them.", "The values leave out spin–orbit coupling.", "The remaining notes are on the crystal's structure and ground state.", "In our tests on oxides of divalent Mn or Ni, the gap in r²SCAN with a U was mostly too narrow, by up to 1.8 eV.", "r²SCAN+U can choose the wrong magnetic order, or give one to a crystal that really has none."], "caution": "Some of these results are doubtful; see the notes after them.", "structure": {"cell": {"a": 7.566, "c": 17.813}, "sites": [["La", "9d", 0.5, 0, 0.5], ["Mn", "3a", 0, 0, 0], ["Mn", "3b", 0, 0, 0.5], ["Sb", "9e", 0.5, 0, 0], ["O", "6c", 0, 0, 0.1131], ["O", "18h", 0.1312, 0.8688, 0.6852], ["O", "18h", 0.1472, 0.8528, 0.4415]], "relaxed_in": "r²SCAN+U (U = 1.7 eV on Mn)", "starting_structure": "a calculated one from the Materials Project"}, "values": {"energy_to_exchange_two_nearby_atoms_eV": 0.6}, "ground_state": {"method": "r²SCAN+U", "program": "dft", "energy_above_hull_meV_per_atom": 0, "magnetic_order": "ferrimagnetic", "kind_of_order_is_decided_in_this_method": false}, "notes_on_the_results": {"notes": ["The cheapest pair is La–Mn1 (3.69 Å), whose exchange takes 0.60 eV.", "The mean distance to the atoms that were nearest to each site goes from 2.49 to 2.42 Å with Mn on La's site (6 O, which end at 2.11 to 2.79 Å) and from 2.01 to 2.31 Å with La on Mn1's site (2 O). Those atoms are each site's nearest before the swap, and needn't be so afterwards. The distances that shorten by 0.4 Å or more, to under 3.6 Å, are 1 Mn–O from 2.67 to 2.24 Å and 1 Mn–Mn from 3.69 to 3.25 Å.", "The exchanged atoms' moments: Mn +4.2 μB, against +4.1 on its own site. Each is counted in a sphere whose size follows the atom's shortest bond, so part of a change can come from that. The crystal's gap in r²SCAN+U is 1.59 eV, and the swap leaves no level deep in it, and no free electrons or holes.", "With a U, electrons can settle in several states. Those beside the swap weren't fully searched, and no start moved an electron between atoms, so a lower state may have been missed.", "The swap is set against the supercell relaxed without it, which lies 0.17 eV under the undistorted crystal. A learned potential (PET-OMat) gave DFT its first guesses. It finds the crystal itself ready to distort, as DFT does, so it didn't look for other minima, and one may be lower. Also relaxed: Mn2–Sb (3.69 Å), 1.07 eV higher; La–Mn2 (3.78 Å), 1.19 eV higher. Further pairs were relaxed only with that potential, which puts Mn1–Sb (3.78 Å) and La–Sb (3.69 Å) higher, though it can misrank them.", "The remaining notes are on the crystal's structure and ground state.", "The magnetic order is undecided, since the lowest states are too close to rank with confidence."]}, "run_times": {"this_property": ["The learned potential PET-OMat, relaxations of a supercell with an antisite pair (88 atoms, 5 defect positions): 3.1 min on 16 vCPUs (AMD EPYC).", "r²SCAN+U relaxation in a fixed cell, 5 runs (88 atoms, 2×2×2 k-mesh, spin-polarised): from 73 s (6 steps) to 2.9 min (9 steps) on 16 vCPUs, summing to 9.2 min.", "r²SCAN+U single point, 6 runs (spin-polarised): from 14 s (22 atoms, 108 k-points) to 1.9 min (88 atoms, 3×3×3 k-mesh) on 16 vCPUs, summing to 6.1 min.", "r²SCAN+U single point (22 atoms, 32 k-points, spin-polarised): 25 s on 4 vCPUs (Intel Xeon).", "Together these used 4.9 vCPU-hours.", "Its runs, timed or not, include those on the perfect crystal."]}}